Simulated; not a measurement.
{"formula": "Li4PuO5", "space_group": "I4/m", "property": "magnetic ground state among collinear orders", "method": {"name": "r²SCAN", "program": "dft", "known_error": "On compounds of Ce, Yb and the actinides in our tests, it told rightly whether a magnet has a net moment or is an antiferromagnet in 29 of 41, and gave moments to 30 of 43 that have no magnetic order."}, "notes": ["The moments are spins alone, and a site's is that within a sphere whose radius is about 0.4 of its atom's shortest bond.", "A label such as O2 counts that element's sites, in the structure's order.", "The values with spin–orbit coupling rest on a further run, with no atom moved and the spins started along c. All the others leave it out. A small change in an actinide's spin doesn't show that the coupling matters little.", "A partly filled 5f shell has several states in r²SCAN, and a calculation can end in one that is up to 0.1 eV per atom above the lowest, with another gap and another ranking of the magnetic orders.", "The moments on plutonium are the spins alone, without the orbital moment, which opposes the spin and is usually as large or larger. The real moments on plutonium, and their order, may be quite different, or they may vanish.", "r²SCAN puts the filled 5f levels of plutonium too high and the empty ones too low, so the real gap may be much wider than r²SCAN's, as it was by 1.5 to 2 eV in our tests of three dioxides.", "With spin–orbit coupling a gap in r²SCAN is usually too narrow, so it needn't be nearer the real one than the gap without."], "caution": "Some of these results are doubtful; see the notes after them.", "values": {"magnetic_order": "antiferromagnetic", "kind_of_order_is_decided_in_this_method": true, "net_moment_μB_per_formula_unit": 0.0, "site_moments_μB": {"Pu": [1.93, -1.93], "O2": [0.08, -0.08]}, "with_spin_orbit": {"sizes_of_spin_moments_μB": {"Pu": 1.73}}, "without_it_on_the_same_k_points": {"sizes_of_spin_moments_μB": {"Pu": 1.93}}, "list_of_orders_from_another_structure_or_filling": [{"order": "the ground state's order (spins opposed in all of the Pu–Pu pairs at 4.39 Å, half at 5.18 Å and half at 6.64 Å)", "energy_meV_per_magnetic_atom": -154}, {"order": "parallel spins", "energy_meV_per_magnetic_atom": 0}, {"order": "spins opposed in none of the Pu–Pu pairs at 4.39 Å, half at 5.18 Å and all at 6.64 Å", "energy_meV_per_magnetic_atom": 2.1}, {"order": "spins opposed in none of the Pu–Pu pairs at 4.39 Å, all at 5.18 Å and none at 6.64 Å", "energy_meV_per_magnetic_atom": 3.3}]}, "structure": {"cell": {"a": 6.62, "c": 4.438}, "sites": [["Li", "8h", 0.1922, 0.4135, 0], ["Pu", "2a", 0, 0, 0], ["O", "2b", 0, 0, 0.5], ["O", "8h", 0.0874, 0.7133, 0]], "relaxed_in": "r²SCAN", "starting_structure": "a calculated one from the Alexandria database"}, "ground_state": {"method": "r²SCAN", "program": "dft", "energy_above_hull_meV_per_atom": 0}, "notes_on_the_results": {"notes": ["By their coarse meshes of k-points, the list's energies can be several meV off.", "Spins are opposed in all of the Pu–Pu pairs at 4.44 Å and in half at 5.18 Å. The spins form alternating (101) layers, 3.7 Å apart. The pairs that O bridges at over 140° are Pu–O–Pu at 4.44 Å (180°), all opposed.", "This is the lowest state found from 11 collinear starts. The list's distances and energies, per Pu, are from rougher runs with fewer k-points, on the structure to which parallel spins first relaxed. With the two compared states relaxed and with the full k-points, this state lies 5.0 meV per Pu below parallel spins. The list leaves out further states, from +99 up. In the list, the states at 0, +2.1 and +3.3 are metals.", "Parallel spins gain 161 meV per Pu on leaving the crystal's symmetry, under which the electrons share a degenerate level's orbitals equally. That comes from filling some of those orbitals rather than others, together with the distortion, and mostly from the filling if the atoms hardly move. The comparison of the orders allows for it.", "Spin–orbit coupling, which the search of orders leaves out, splits an f shell's levels by itself, so the real crystal may gain nothing by distorting.", "In its magnetic order, a distortion strains the crystal by up to 0.5% and shifts atoms by up to 0.02 Å, which is averaged out in the structure that is given.", "The list is from before parallel spins gained 161 meV per Pu, so its differences hold much of that gain, and aren't couplings of the spins."]}}